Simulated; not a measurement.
{"formula": "LiBa3Ru2O9", "space_group": "Cmcm", "property": "band gap", "method": {"name": "HSE06, without phonons or spin–orbit coupling", "program": "dft", "known_error": "In our one test on a magnet of a 4d or 5d metal HSE06's gap was about 2 eV wider than the measured one, and in 44 magnetic insulators of 3d metals it missed by 0.7 eV on average."}, "notes": ["Whether the gap is direct is judged in the zone of the magnetic cell, which is twice as large as the crystal's primitive cell and folds its bands.", "The remaining notes are on the crystal's structure and ground state.", "r²SCAN can choose the wrong magnetic order, or give one to a crystal that really has none."], "caution": "Some of these results are doubtful; see the notes after them.", "structure": {"cell": {"a": 5.774, "b": 10.067, "c": 14.117}, "sites": [["Li", "4a", 0, 0, 0], ["Ba", "4c", 0, 0.0129, 0.25], ["Ba", "8f", 0, 0.325, 0.5905], ["Ru", "8f", 0, 0.3452, 0.1514], ["O", "4c", 0, 0.4952, 0.25], ["O", "8f", 0, 0.1854, 0.083], ["O", "8g", 0.2212, 0.2692, 0.25], ["O", "16h", 0.2418, 0.4207, 0.0856]], "relaxed_in": "r²SCAN", "starting_structure": "a measured one from the Crystallography Open Database"}, "values": {"band_gap_eV": 0.53, "gap_type": "indirect", "least_direct_gap_eV": 0.7}, "ground_state": {"method": "r²SCAN", "program": "dft", "energy_above_hull_meV_per_atom": 0, "band_gap_eV": 0.17, "magnetic_order": "antiferromagnetic", "kind_of_order_is_decided_in_this_method": false}, "notes_on_the_results": {"notes": ["HSE06 can hold up moments and open a false gap in a compound of a 4d or 5d metal that is really a metal, as many ruthenates and molybdates are.", "The remaining notes are on the crystal's structure and ground state.", "The crystal's relaxation began in space group P6_3/mmc with 30 atoms in the primitive cell, and didn't keep that symmetry.", "The magnetic order is undecided, since the states that were compared may fill their orbitals differently.", "Against the structure on which the magnetic orders were first compared, the lowest one's relaxation shifts atoms by up to 0.13 Å.", "The ground state leaves out spin–orbit coupling, which is strong on Ru, and can change or remove the moments, and with them the order and any gap."]}, "run_times": {"this_property": ["HSE06 single point with band energies, 3 runs (60 atoms, 8 k-points, spin-polarised): from 68 s (bands at 6 k-points) to 1.7 min (bands at 4 k-points) on 32 vCPUs (AMD EPYC), summing to 4.3 min.", "PBEsol+U single point, 6 runs (60 atoms, 4 k-points, spin-polarised): 19 to 31 s each on 4 vCPUs (AMD EPYC), summing to 2.5 min.", "PBEsol+U search for the lowest filling of the orbitals (60 atoms, 4 k-points, spin-polarised, light settings): 3.2 min on 16 vCPUs (AMD EPYC).", "Together these used 3.3 vCPU-hours."]}}